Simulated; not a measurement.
{"formula": "K2TlNiF6", "space_group": "R-3", "property": "effective masses", "method": {"name": "r²SCAN+U without spin–orbit coupling or phonons, as the bare bands' conductivity masses, averaged over each edge's carriers at 300 K", "program": "The DFT code and BoltzTraP2 26.3.1", "known_error": "We have no test on magnets, whose masses depend strongly on the functional and the U."}, "notes": ["A carrier's mass is the harmonic mean over directions.", "The distance to the next band is the least at one k-point, among the states within 0.1 eV of the edge.", "The moments are held in their order, which a real crystal may have lost at 300 K. Another order, even of nearly the same energy, can halve or double a heavy mass.", "Values are capped at 50 mₑ. A heavier mass is only rough, and the interpolation's noise can make it far too light.", "These masses can depend strongly on the U, and with the same U two codes differed by a quarter in one of our tests. Real carriers in such a crystal may hop as small polarons, which are left out.", "The remaining notes are on the crystal's structure and ground state.", "In our tests on five chlorides and bromides, the gap in r²SCAN with a U was up to 1.5 eV too narrow. We have tested no fluoride, whose gap may be several eV too narrow.", "r²SCAN+U can choose the wrong magnetic order, or give one to a crystal that really has none."], "caution": "Some of these results are doubtful; see the notes after them.", "values": {"electron_mass_mₑ": 1.3, "electron_masses_by_direction_mₑ": {"in the ab plane": 1.0, "along c": 3.3}, "electron_density_of_states_mass_mₑ": 1.3, "effective_density_of_conduction_states_at_300_K_per_cm3": 3.5e+19, "distance_to_the_next_conduction_band_of_its_spin_eV": 0.0, "hole_mass_mₑ": 2.7, "hole_masses_by_direction_mₑ": {"in the ab plane": 1.8, "along c": "over 50"}, "hole_density_of_states_mass_mₑ": 3.8, "effective_density_of_valence_states_at_300_K_per_cm3": 1.9e+20, "distance_to_the_next_valence_band_of_its_spin_eV": 0.36}, "structure": {"cell": {"a": 6.093, "c": 29.726}, "sites": [["K", "6c", 0, 0, 0.1189], ["K", "6c", 0, 0, 0.361], ["Tl", "3a", 0, 0, 0], ["Tl", "3b", 0, 0, 0.5], ["Ni", "6c", 0, 0, 0.2432], ["F", "18f", 0.0207, 0.4448, 0.8693], ["F", "18f", 0.0421, 0.4339, 0.3869]], "relaxed_in": "r²SCAN+U (U = 2.4 eV on Ni)", "starting_structure": "a calculated one from the Open Quantum Materials Database"}, "ground_state": {"method": "r²SCAN+U", "program": "dft", "energy_above_hull_meV_per_atom": 83, "magnetic_order": "antiferromagnetic"}, "notes_on_the_results": {"notes": ["Holes: 1.81 mₑ in the ab plane and over 100000 along c, with a harmonic mean of 2.71. Their density-of-states mass, with all bands and valleys, is 3.85 mₑ. At the edge's own wavevector, the next band of its spin lies 0.44 eV lower. Among the states within 0.1 eV of the edge, that vertical distance falls to about 0.36 eV.", "The gap of these bands, 1.11 eV, is well under HSE06's, 1.91, but HSE06 can overstate the gaps of such compounds, so either may be the nearer.", "The magnetic cell is twice as large as the crystal's primitive cell. That folds the bands, so the next band can be the same one, brought from another wavevector.", "The remaining notes are on the crystal's structure and ground state.", "The crystal's relaxation began in space group I4/m with 10 atoms in the primitive cell, and didn't keep that symmetry.", "Against the structure on which the magnetic orders were first compared, the lowest one's relaxation shifts atoms by up to 0.59 Å."]}, "run_times": {"this_property": ["r²SCAN+U single point with band energies, 9 runs (40 atoms, 60 k-points, spin-polarised): from 33 s (bands at 1 k-point) to 6.6 min (bands at 268 k-points) on 16 vCPUs, summing to 33 min.", "BoltzTraP2, band interpolation and Boltzmann transport (40 atoms, 8 bands, 558 irreducible k-points): 5 s on 4 vCPUs (Intel Xeon).", "Together these used 8.8 vCPU-hours."]}}